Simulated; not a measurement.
{"formula": "Os", "space_group": "P6_3/mmc", "property": "relaxed structure and ground state", "method": {"name": "vdW-DF3-opt2", "program": "VASP 6.6.1", "in_general": "The crystal is relaxed with density functional theory in VASP, a plane-wave PAW code, using vdW-DF3-opt2, a nonlocal van der Waals functional, with spin. DFT starts from a learned potential's guess (PET-MAD or PET-OMat) where that lies near the starting structure, and from the starting structure too where the guess goes far. A few collinear magnetic orders are tried wherever a moment survives, and the relaxation keeps the starting symmetry unless such an order lowers it. All this is at 0 K, for perfectly ordered crystals, without zero-point energy, spin–orbit coupling or a Hubbard U. VASP gives the energies, forces and stresses, and our own optimiser moves the atoms and the cell, with the stress corrected for the finite cutoff."}, "structure": {"cell": {"a": 2.744, "c": 4.33}, "sites": [["Os", "2c", "1/3", "2/3", 0.25]], "relaxed_in": "vdW-DF3-opt2", "starting_structure": "a measured one from the Crystallography Open Database", "before_relaxation": {"space_group": "P6_3/mmc", "cell": {"a": 2.734, "c": 4.32}, "sites": [["Os", "2c", "1/3", "2/3", 0.25]]}}, "values": {"volume_Å3_per_atom": 14.11, "density_g_per_cm3": 22.38, "formation_energy_eV_per_atom": 0.0, "band_gap_eV": 0.0, "magnetic_order": "none"}, "measured": ["Measured at an unlisted temperature: a = 2.734 Å and c = 4.320 Å (Zapiski Vserossijskogo Mineralogicheskogo Obshchestva 127, 41, 1998; COD 9017843). The relaxed volume is 1.0% larger."], "notes_on_the_results": {"notes": ["Relaxed Os: space group P6_3/mmc, 2 atoms in the primitive cell, 14.11 Å³ per atom, 22.38 g/cm³", "Neighbours: Os has 12 Os (6 at 2.68 and 6 at 2.74 Å) [anticuboctahedron].", "Formation energy: 0.000 eV per atom, from hcp Os (space group P6_3/mmc).", "Magnetism: no moments. No lower state came from starting with parallel spins.", "Band gap (vdW-DF3-opt2): none, so it is a metal. The density of states at the Fermi level, averaged over about 0.1 eV, is 0.60 per eV per atom."]}, "run_times": {"this_calculation": ["VASP, vdW-DF3-opt2 single point, 3 runs (2 atoms, light settings): from 16 s (1,764 k-points) to 29 s (1,764 k-points, spin-polarised) on 16 vCPUs, summing to 65 s.", "The learned potential PET-OMat, finite-difference Hessian to precondition DFT's relaxation, 2 runs (2 atoms): 9 s each on 4 vCPUs (AMD EPYC).", "VASP, vdW-DF3-opt2 relaxation, 2 runs (2 atoms): 35 s (2,025 k-points, 3 steps) and 61 s (4,332 k-points, 2 steps) on 16 vCPUs (AMD EPYC).", "VASP, vdW-DF3-opt2 single point with band energies (2 atoms, 1,764 k-points, bands at 300 k-points): 26 s on 16 vCPUs (AMD EPYC).", "Together these used 51 vCPU-minutes."]}}